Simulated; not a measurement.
{"formula": "CsAg2CeF8", "space_group": "I422", "property": "orbital make-up of the electronic states", "method": {"name": "r²SCAN, with Löwdin's projections of the states", "program": "our DFT code", "known_error": "In our tests on 61 crystals, our DFT code and VASP agreed within 0.05 eV on a centre and 1 point on a share nine times in ten, but another choice of orbitals often changes a share by 10 to 60% of itself, and typically moves a centre by 0.1 eV, or by 0.3 for an early metal's d and 0.7 for a metal's p."}, "notes": ["Our DFT code projects the states on free atoms' orbitals, made orthogonal by Löwdin's method, and our own script averages over energy, so counts and shares are approximate.", "A shell's centre is the mean energy of the middle 80% of its filled states, over all its element's atoms, and its marks are the means around their 10% and 90% points. Its count includes its share of the bonds, so a formally empty shell has one too.", "What a shell has below the lowest energy that is counted, as in the 2s bands of N, O and F, is left out, so its count can be short.", "Energies are from the Fermi level, and states are counted down to −12 eV, or −17 for Cs 5p. A shell may have gaps between its marks, so its centre is a mean and needn't be a level. Weight in a distant band can pull a mark far out, and the centre too.", "Densities of states are of both spins, and are converged to about 5%, except beside narrow peaks and in dips. Those at the Fermi level are averaged over about 0.1 eV, so beside a steep edge they take in its tail.", "The empty d shell of Cs isn't projected on, though those of Ca, Sr and Ba are. So the other atoms' figures take in part of that weight, and can read up to about a fifth higher than they would beside one of those three.", "The rest of the states lies in shells that aren't named, such as most elements' outer s, or in no orbital, as between the atoms. Most metals' empty p shells aren't projected on, so their neighbours' counts and shares take in part of that weight.", "The d shell of Ce is wide enough to take in part of the neighbours' states, so its weight in the filled states and at the Fermi level can be too high.", "These states are calculated without spin–orbit coupling, which would split Ce 4f and Cs 5p.", "The remaining notes are on the crystal's structure and ground state.", "r²SCAN leaves the 4f electron of trivalent Ce at the Fermi level, which can make an insulator a metal. A partly filled 4f shell has several states in r²SCAN, and a calculation can end in one that is up to 0.1 eV per atom above the lowest.", "Without a U, r²SCAN can turn an insulating oxide or halide with moments into a metal.", "r²SCAN can give a metal moments that are too large, or that the real one lacks, and can choose the wrong order."], "caution": "The crystal's structure or ground state is in some doubt; see the notes after the results.", "values": {"filled_shells": {"Cs 5p": {"electrons_per_atom": 6.0, "centre_eV": -6.1, "lower_mark_eV": -6.4, "upper_mark_eV": -3.8}, "Ag 4d": {"electrons_per_atom": 9.5, "centre_eV": -2.27, "lower_mark_eV": -4.6, "upper_mark_eV": -1.1}, "Ce 5d": {"electrons_per_atom": 1.1, "centre_eV": -4.57, "lower_mark_eV": -5.7, "upper_mark_eV": -2.7}, "Ce 4f": {"electrons_per_atom": 0.8, "centre_eV": -2.96, "lower_mark_eV": -4.6, "upper_mark_eV": -0.4}, "F 2p": {"electrons_per_atom": 5.6, "centre_eV": -3.62, "lower_mark_eV": -5.1, "upper_mark_eV": -2.1}}, "states_at_the_fermi_level_per_eV_per_atom": 0.75, "mean_states_per_eV_per_atom_in_ranges_from_the_fermi_level": {"−1.5 to 0 eV": 0.23, "−0.3 to 0 eV": 0.27, "0 to 0.3 eV": 0.28, "0 to 1.5 eV": 0.83}, "shares_at_the_fermi_level_percent": {"Ag 4d": 60, "F 2p": 27, "Ce 4f": 9, "Ce 5d": 1, "the rest": 3}, "states_at_the_fermi_level_per_eV_per_atom_of_its_element": {"Ag 4d": 2.72, "Ce 5d": 0.089, "Ce 4f": 0.84, "F 2p": 0.3}}, "structure": {"cell": {"a": 6.237, "c": 10.766}, "sites": [["Cs", "2a", 0, 0, 0], ["Ag", "4d", 0, 0.5, 0.25], ["Ce", "2b", 0, 0, 0.5], ["F", "16k", 0.1345, 0.2739, 0.6167]], "relaxed_in": "r²SCAN", "starting_structure": "a calculated one, made by putting other elements into a structure from the Materials Project or the Crystallography Open Database and relaxing it with the learned potential PET-OMat"}, "ground_state": {"method": "r²SCAN", "program": "our DFT code", "energy_above_hull_meV_per_atom": 46, "magnetic_order": "ferromagnetic", "kind_of_order_is_decided_in_this_method": false}, "notes_on_the_results": {"notes": ["Within 1.5 eV of the Fermi level the density of states, per eV and atom and averaged over about 0.1 eV, is highest (4.38) at +1.00 eV. It stays above half of that from +0.88 to +1.13 eV. Unaveraged, it is under 0.002, as in a gap or a very light band, from about +0.18 to +0.88 eV.", "The remaining notes are on the crystal's structure and ground state.", "The magnetic order is undecided, since the lowest states are too close to rank with confidence.", "The ground state's Fermi level lies about 0.1 eV above a gap of about 0.5 eV, with 1 electron between them for every 12 atoms, and about 0.1 eV below a gap of about 0.7 eV, with 1 hole between them for every 12 atoms."]}, "run_times": {"this_property": ["Our DFT code, r²SCAN single point with density of states (12 atoms, 7×7×7 k-mesh, 12×12×12 k-mesh for the density of states, spin-polarised): 75 s on 16 vCPUs (Intel Xeon)."]}}